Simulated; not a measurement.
{"formula": "LaPtGe2", "space_group": "Cmcm", "property": "phonon-limited electrical resistivity", "method": {"name": "Harmonic phonons and their coupling to the electrons by linear response in PBEsol, with spin–orbit coupling, and then the Boltzmann equation, whose result our own script scales to the converged plasma energy", "program": "dft", "known_error": "In our tests on 16 heavy metals it gave 0.6 to 1.3 times the measured resistivities, and typically 0.85 times."}, "notes": ["The mesh of phonons stands for a supercell 13 Å wide. The electrons' smearing of 0.4 eV, with which the phonons were calculated, can hide a weak charge-density wave. For the sums over the Fermi surface, the phonons and their coupling were interpolated onto a much denser mesh.", "The resistivity that is given without an axis is the inverse of the conductivity's mean over directions, the mean free path is a mean too, and the plasma energy a root mean square.", "In our tests on 19 superconductors, which were without spin–orbit coupling, λ in PBEsol missed the value inferred from experiment by a factor of 1.4 on average.", "It's in PBEsol since we don't run r²SCAN's linear response with spin–orbit coupling."], "caution": "Some of these results are doubtful; see the notes after them.", "values": {"resistivity_300K_microohm_cm": 36, "resistivity_by_axis_300K_microohm_cm": {"a": 27, "b": 80, "c": 31}, "resistivity_rise_300K_percent_per_K": 0.35, "resistivity_77K_microohm_cm": 7.3, "resistivity_of_8nm_wire_along_best_of_three_axes_300K_microohm_cm": 41, "current_weighted_mean_free_path_300K_nm": 5.6, "drude_lifetime_300K_fs": 8.4, "electronic_thermal_conductivity_by_wiedemann_franz_300K_W_per_m_K": 20, "plasma_energy_eV": 4.0, "plasma_energy_by_axis_eV": {"a": 4.6, "b": 2.6, "c": 4.4}, "root_mean_square_fermi_speed_1e6_m_per_s": 0.59, "states_of_both_spins_at_fermi_level_per_eV_per_atom": 0.36, "electron_phonon_coupling_lambda": 0.51, "transport_electron_phonon_coupling": 0.49, "phonon_energy_below_which_half_of_the_transport_coupling_lies_meV": 9.6, "phonon_energy_below_which_half_of_the_resistivity_at_77K_lies_meV": 9.0}, "structure": {"cell": {"a": 4.43, "b": 17.271, "c": 4.431}, "sites": [["La", "4c", 0, 0.1086, 0.25], ["Pt", "4c", 0, 0.3203, 0.25], ["Ge", "4c", 0, 0.4635, 0.25], ["Ge", "4c", 0, 0.7499, 0.25]], "relaxed_in": "r²SCAN", "starting_structure": "a calculated one from the Open Quantum Materials Database"}, "ground_state": {"method": "r²SCAN", "program": "dft", "energy_above_hull_meV_per_atom": 0, "magnetic_order": "none"}, "notes_on_the_results": {"notes": ["The values aren't for the structure given, but for the one to which it relaxes again in PBEsol without spin–orbit coupling, where its volume is 2.4% smaller.", "In μΩ cm, the resistivity is 1207 times the transport coupling, λ_tr, over the square of the plasma energy in eV, times 0.98 for how fully 300 K excites the phonons, and times 1.00 for the rest: the current favours the states that scatter least, and the bands change within kT of the Fermi level. The rise with temperature and the value at 77 K are by Ziman's formula, which at 77 K lay 10 to 80% above the full Boltzmann equation in our tests.", "The wire is a square one along a, the best of three directions at right angles, whose walls scatter every electron diffusely. Wires in other directions may differ: in our two tests on cubic metals, they gave up to 7% more in NiAl, and about twice as much in ReO₃.", "The mean free path isn't scaled to the converged plasma energy, and its convergence with the mesh for the Fermi surface wasn't checked. With an eighth of the points on the mesh for the Fermi surface, the resistivity comes out within 1%, and the wire's differs by under 1%. The full mesh's density of states is within 3% of the converged one. The phonons' own mesh wasn't refined. The phonons were calculated directly at none of the wavevectors that would double the primitive cell, so an instability there could be missed.", "The remaining notes are on the crystal's structure and ground state.", "Learned potentials relaxed some other structures of this formula and put them higher, and DFT didn't calculate them, so one may still be lower."]}, "run_times": {"this_property": ["PBEsol single point, 2 runs (8 atoms): 6 s (75 k-points) and 15 s (540 k-points) on 4 vCPUs (AMD EPYC).", "PBEsol relaxation (8 atoms, 280 k-points, 5 steps): 17 s on 4 vCPUs (AMD EPYC).", "PBEsol+SOC DFPT electron–phonon coupling with its ground state, Boltzmann resistivity and Eliashberg equations (8 atoms, 405 k-points, 15-point q-mesh, 3,240-point fine k- and q-mesh): 50 min on 60 vCPUs (AMD EPYC).", "Together these used 50 vCPU-hours."]}}